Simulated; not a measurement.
{"formula": "HfTe2", "space_group": "P-3m1", "property": "relaxed structure and formation energy", "method": {"name": "r²SCAN+rVV10", "program": "dft", "known_error": "On layered crystals in our tests, it missed measured formation enthalpies by 0.08 eV per atom and volumes by 1.9% on average. Its competing phases and elements may have used any of our builds. Put on one zero, their energies agreed within 0.13 meV per atom in nine of ten, but about one magnetic run in fifty ended in another state."}, "notes": ["A learned potential took the relaxation's first steps, and DFT finished it. No distortion of lower symmetry was looked for, except any that an order of spins or orbitals brings, so the crystal may be unstable against one.", "The values with spin–orbit coupling rest on a further run, with no atom moved. All the others leave it out.", "The hull is built from a list of measured and predicted phases of these elements, in the same method. Most of those were relaxed by a learned potential and then loosely by DFT, which in a few left the potential's cell as it was.", "In our tests the cohesive energies of 22 transition metals missed by 0.4 eV per atom on average, and a compound carries its elements' errors in proportion.", "The states at the Fermi level are averaged over about 0.1 eV.", "The formation energy is relative to hcp Hf and trigonal Te.", "Our list of phases has no other structure of this formula, so none was compared."], "values": {"formation_energy_eV_per_atom": -0.981, "energy_above_hull_meV_per_atom": 0, "cohesive_energy_eV_per_atom": 4.88, "band_gap_eV": 0.0, "states_at_fermi_level_per_eV_per_atom": 0.12, "unenhanced_sommerfeld_coefficient_mJ_per_K2_per_mol_of_atoms": 0.29, "density_g_per_cm3": 7.78, "volume_Å3_per_atom": 30.86, "magnetic_order": "none", "formation_energy_with_spin_orbit_eV_per_atom": -0.977, "band_gap_with_spin_orbit_eV": 0.0, "states_at_fermi_level_with_spin_orbit_per_eV_per_atom": 0.21, "dimensions_of_bonding": 2, "is_polar": false, "nearest_neighbours_Å": {"Hf–Te": 2.88}, "neighbours": {"Hf": "6 Te at 2.88 Å [HfTe₆ octahedron]", "Te": "3 Hf at 2.88 Å"}, "shortest_distances_of_other_pairs_Å": {"Hf–Hf": 3.98}, "lowest_mixture_of_other_formulas": [{"formula": "Hf5Te8", "space_group": "C2/m", "share_of_atoms": 0.619, "formation_energy_eV_per_atom": -0.935, "structure_is_by_analogy": true}, {"formula": "HfTe3", "space_group": "P2_1/m", "share_of_atoms": 0.381, "formation_energy_eV_per_atom": -0.728, "structure_is_from": "the Materials Project"}], "energy_above_that_mixture_meV_per_atom": -125}, "structure": {"cell": {"a": 3.977, "c": 6.758}, "sites": [["Hf", "1a", 0, 0, 0], ["Te", "2d", "1/3", "2/3", 0.2579]], "relaxed_in": "r²SCAN+rVV10", "before_relaxation": {"source": "a calculated one from the Materials Project", "space_group": "P-3m1", "cell": {"a": 3.992, "c": 7.032}, "sites": [["Hf", "1a", 0, 0, 0], ["Te", "2d", "1/3", "2/3", 0.2473]]}}, "notes_on_the_results": {"notes": ["Through its 6 Te, Hf shares edges with 6 Hf.", "The strongest bonds, judged by their lengths, form layers, and the shortest contact between those is Te–Te at 4.00 Å.", "The relaxed crystal is itself among the listed phases, one from the Materials Project, and the Materials Project or the COD lists a sample in its space group.", "No lower state came from starting with parallel spins.", "It has no gap, as the valence and conduction bands overlap, by at least 0.23 eV.", "With spin–orbit coupling it has no gap, as the valence and conduction bands overlap by at least 0.57 eV. Without it there is none, as they overlap by at least 0.23 eV. The two overlaps come from different k-points, so a change in them needn't all be the coupling's."]}, "run_times": {"relaxation_and_ground_state": ["r²SCAN+rVV10 single point, 4 runs (3 atoms): from 5 s (450 k-points, light settings) to 9 s (450 k-points, spin-polarised, light settings) on 4 vCPUs (AMD EPYC), summing to 28 s.", "r²SCAN+rVV10 relaxation (3 atoms, 450 k-points, 6 steps): 12 s on 4 vCPUs (AMD EPYC).", "r²SCAN+rVV10 relaxation (3 atoms, 2,890 k-points, 5 steps): 15 s on 16 vCPUs (AMD EPYC).", "r²SCAN+rVV10 single point with band energies, 2 runs (3 atoms, 576 k-points): 8 s (bands at 21 k-points) and 10 s (bands at 320 k-points) on 4 vCPUs (AMD EPYC).", "r²SCAN+rVV10 single point with band energies (3 atoms, 576 k-points, bands at 943 k-points): 9 s on 16 vCPUs (AMD EPYC).", "r²SCAN+rVV10 single point with density of states (3 atoms, 1,944 k-points): 17 s on 4 vCPUs (AMD EPYC).", "r²SCAN+rVV10+SOC single point with density of states (3 atoms, 1,944 k-points): 17 s on 16 vCPUs (AMD EPYC).", "r²SCAN+rVV10+SOC single point with band energies (3 atoms, 1,944 k-points, bands at 9 k-points): 14 s on 16 vCPUs (AMD EPYC).", "Together these used 20 vCPU-minutes."]}}